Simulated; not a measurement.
{"formula": "ZrNiPtAl", "space_group": "F-43m", "property": "optical response and colour of a metal", "method": {"name": "r²SCAN", "program": "dft", "known_error": "In our tests on 21 metals, its reflectance near 633 nm missed the measured one by 4 percentage points in the median, but by 19 to 28 in copper, TiN and AuAl₂, and in an earlier test by 38 in VN."}, "notes": ["The spectrum is that of independent particles, without local fields or spin–orbit coupling. The free electrons' damping isn't calculated, but taken as 0.1 eV. The transitions between bands are smeared by 0.1 eV, and their lifetimes, which would smooth peaks and dips, are left out.", "A reflectance is a flat surface's at normal incidence, and the colour is that of its mirror reflection in daylight. They and ε are means over polarisations. The film is free-standing and has that mean ε, and the sunlight is AM1.5G. The sphere is far smaller than the wavelength, and a value for a range is a mean over photon energy. The dip is the lowest clear local minimum from 390 to 750 nm, and its place is only rough.", "The lowest plasmon is taken as the first energy at which ε₁ rises through zero with an ε₂ under 2, or under 5 if that zero is sharp. The strongest peak of energy loss can lie far higher. Over 8 eV ε₁ often grazes zero, so the plasmon can be many eV wide, and another zero could have counted. Its energy hasn't been tested against measurement."], "structure": {"cell": {"a": 6.287}, "sites": [["Zr", "4a", 0, 0, 0], ["Ni", "4c", 0.25, 0.25, 0.25], ["Pt", "4d", 0.75, 0.75, 0.75], ["Al", "4b", 0.5, 0.5, 0.5]], "relaxed_in": "r²SCAN", "starting_structure": "a calculated one from the Open Quantum Materials Database"}, "values": {"unscreened_plasma_energy_of_free_electrons_eV": 4.57, "lowest_plasmon_eV": 15.13, "interband_onset_eV": null, "reflectance_percent": {"450 nm": 41, "550 nm": 47, "633 nm": 42, "650 nm": 40}, "permittivity_at_633_nm": {"ε1": 9.7, "ε2": 14}, "dip_in_reflectance": {"wavelength_nm": 730, "reflectance_percent": 30}, "interband_ε2": {"0.5 eV": 55, "0.75 eV": 49, "1 eV": 23, "1.25 eV": 12, "1.5 eV": 8.1, "2 eV": 15, "3 eV": 11, "5 eV": 11}, "colour_CIELAB": {"L*": 73, "a*": -3, "b*": 5, "C*": 6}, "sunlight_absorbed_by_an_opaque_piece_percent": 47, "daylight_through_a_10_nm_film_percent": 28, "absorption_of_a_small_sphere_in_water_um2_per_um3": {"400 to 700 nm": 14, "700 to 1350 nm": 10}, "mean_interband_ε2_from_800_to_2500_nm": 29}, "ground_state": {"method": "r²SCAN", "program": "dft", "energy_above_hull_meV_per_atom": 102, "magnetic_order": "none"}, "notes_on_the_results": {"notes": ["The mean ε₁ first rises through zero at 1.59 eV, but with an ε₂ of 7.6 that is too damped to count as a plasmon. The lowest zero that is sharp, or has little loss, is the plasmon at 15.13 eV.", "Up to 8 eV, the mean ε₂ of the transitions between bands has local peaks of 17 at 2.2 eV, 15 at 4.1 eV and 10 at 6.2 eV. It is already over 1 at 0.3 eV, the lowest energy that is looked at, so no onset is given. A clear window, in which it stays under 1 just above the plasmon, is looked for only where the plasmon lies under 5 eV.", "Between 0.5 and 5 eV, a small sphere of it in water absorbs with its most prominent peak at 1.56 eV, where its cross-section for each volume is 19 μm² per μm³ and ε is −1.1 + 8.0i. By 5 eV that cross-section has risen further, to 49. The sphere's plasmon needs ε₁ near −3.5 and a small ε₂."]}, "run_times": {"this_property": ["r²SCAN single point with independent-particle optics (4 atoms, 1,024 k-points, 62 bands, k·p interpolation between the k-points): 25 s on 4 vCPUs (Intel Xeon)."]}}